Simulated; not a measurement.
{"formula": "ScTa4B6", "space_group": "Cmmm", "property": "surface energy and work function", "of": {"face": "(0 1 0)", "termination": "B, with Ta at 0.74 Å, Ta at 2.55 Å, B at 3.29 Å and B at 4.26 Å beneath it as cut"}, "method": {"name": "r²SCAN on a slab", "program": "dft", "known_error": "In our r²SCAN tests, work functions were 0.2 eV too low on average and up to 0.7 (37 faces of 16 crystals), and five elements' mean surface energies within 21% of measurement; compounds' are untested."}, "notes": ["The surface stress is rough: in our test on one face of a metal, it went from 0.8 to 1.9 N/m with the mesh and the thickness.", "The cut breaks 38.3 Ta–B (2.44 Å), 19.1 B–B (1.89 Å) and 19.1 Ta–Ta (2.97 Å) bonds per nm², for the two new faces together.", "The slab is bare and stoichiometric. A learned potential (PET-OMat) chose its cut and starting positions, from which r²SCAN relaxed it. A reconstruction may have been missed, and no other thickness was tried.", "The values leave out spin–orbit coupling."], "structure": {"cell": {"a": 3.139, "b": 22.796, "c": 3.327}, "sites": [["Sc", "2a", 0, 0, 0], ["Ta", "4i", 0, 0.3849, 0], ["Ta", "4j", 0, 0.1946, 0.5], ["B", "4i", 0, 0.2731, 0], ["B", "4j", 0, 0.0828, 0.5], ["B", "4j", 0, 0.4598, 0.5]], "relaxed_in": "r²SCAN", "starting_structure": "a calculated one, made by putting other elements into a structure from the Materials Project or the Crystallography Open Database and relaxing it with the learned potential PET-OMat", "slab": {"atoms": 11, "thickness_A": 11.4, "surface_cell": {"a": 3.14, "b": 3.33, "gamma": 90.0}}}, "values": {"surface_energy_J_per_m2": 3.29, "work_function_eV": 4.89, "tensile_surface_stress_averaged_over_directions_N_per_m": 3.0, "outer_atoms_move_out_from_slab_middle_A": {"B": -0.24}}, "ground_state": {"method": "r²SCAN", "program": "dft", "energy_above_hull_meV_per_atom": 0, "magnetic_order": "none"}, "run_times": {"this_property": ["The learned potential PET-OMat, first guess at the structure, which DFT may not use (11 atoms): 9 s on 4 vCPUs (AMD EPYC).", "The learned potential PET-OMat, screening and relaxations of candidate slabs, 4 runs (at most 112 atoms): from 27 s (1 face) to 3.6 min (15 faces) on 16 vCPUs (Intel Xeon), summing to 5.8 min.", "r²SCAN relaxation in a fixed cell, 6 runs (cell with vacuum): from 7 s (11 atoms, 132 k-points, 5 steps) to 1.7 min (88 atoms, 24 k-points, 6 steps) on 16 vCPUs (AMD EPYC), summing to 6.1 min.", "r²SCAN single point (11 atoms, 306 k-points, cell with vacuum): 55 s on 4 vCPUs (Intel Xeon).", "r²SCAN single point, 9 runs: from 17 s (11 atoms, 1,836 k-points) to 1.7 min (88 atoms, 54 k-points, cell with vacuum) on 16 vCPUs, summing to 7.7 min.", "Together these used 5.3 vCPU-hours.", "These runs were for 6 cuts of its faces together."]}}